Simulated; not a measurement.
{"formula": "Ba2HfS4", "space_group": "I4/mmm", "property": "vacancy", "of": {"defect": "S vacancy", "site": ["S", "4e", 0, 0, 0.1626], "charge": 0}, "method": {"name": "r²SCAN+rVV10 supercell, relaxed in a fixed cell", "program": "dft", "known_error": "In 25 pure metals the vacancy's energy was 0.3 eV from the measured one on average and up to 1.1 eV off, and five vacancies other than O's in compounds with a gap were 0.2 to 1.1 eV too low; no alloy or metallic compound was checked, and of magnetic compounds only two oxides, whose O vacancies were 0.3 and 0.9 eV too high."}, "notes": ["It is in a supercell of 63 atoms that repeats every 13.1 Å.", "In the compound the chemical potential of S is at most its element's, and wherever it is lower, the vacancy costs less by as much.", "This functional tends to spread electrons that may really be localised, with a distortion and a deep level, and no starting structure was made to localise a single one.", "Only the neutral defect was calculated, though in a crystal with a gap a charged one may cost less.", "An element's sites are numbered in the order in which the structure lists them.", "The values leave out spin–orbit coupling.", "The remaining notes are on the crystal's structure and ground state.", "The gap in r²SCAN+rVV10 is typically 20 to 30% too narrow, by our tests."], "caution": "Some of these results are doubtful; see the notes after them.", "values": {"formation_energy_with_its_atom_put_in_its_element_eV": 2.53, "the_same_with_no_atom_moved_eV": 4.16, "element_as": "orthorhombic S₈ (space group Fddd)", "change_of_net_moment_muB": 0.0}, "structure": {"cell": {"a": 4.924, "c": 15.735}, "sites": [["Ba", "4e", 0, 0, 0.3579], ["Hf", "2a", 0, 0, 0], ["S", "4c", 0, 0.5, 0], ["S", "4e", 0, 0, 0.1626]], "relaxed_in": "r²SCAN+rVV10", "starting_structure": "a calculated one from the Materials Project"}, "ground_state": {"method": "r²SCAN+rVV10", "program": "dft", "energy_above_hull_meV_per_atom": 1, "magnetic_order": "none"}, "notes_on_the_results": {"notes": ["Of the sites that DFT relaxed, the cheapest is S2. The energy with no atom moved is rough, since it adds the gain by relaxing as found on the relaxation's coarser k-points.", "Relaxing moves the nearest atom, Hf, by 0.28 Å outwards.", "The crystal's gap in r²SCAN+rVV10 is 1.14 eV, and the vacancy leaves 2.0 electrons in the conduction band or near it. Electrons or holes crowd the band of so small a cell, and an estimate of that, 0.90 eV, has been taken off the energy. Even so, the vacancy's energy can lie 0.5 eV from a lone one's.", "The final run's finer k-points raised the vacancy's energy by 0.08 eV, which is included. A learned potential (PET-OMat) gave DFT its first guesses, and found no other low minimum by pushing the atoms around this vacancy. Also relaxed: S1, 0.49 eV higher (its largest move is S's 0.39 Å and its highest filled level lies about 1.4 eV above the valence band)."]}, "run_times": {"this_property": ["The learned potential PET-OMat, relaxations of a supercell with a vacancy (62 atoms, 2 defect positions): 24 s on 16 vCPUs (Intel Xeon).", "r²SCAN+rVV10 relaxation in a fixed cell, 4 runs (4 k-points): from 33 s (62 atoms, 9 steps) to 59 s (63 atoms, 6 steps) on 16 vCPUs (AMD EPYC), summing to 3.0 min.", "r²SCAN+rVV10 relaxation in a fixed cell, 2 runs (62 atoms, 4 k-points, spin-polarised): 1.9 min (6 steps) and 2.1 min (4 steps) on 4 vCPUs.", "r²SCAN+rVV10 single point, 10 runs: from 5 s (7 atoms, 36 k-points) to 8.3 min (62 atoms, 4 k-points, spin-polarised) on 4 vCPUs, summing to 19 min.", "r²SCAN+rVV10 single point (62 atoms, 4 k-points, spin-polarised): 40 s on 16 vCPUs (AMD EPYC).", "Together these used 2.6 vCPU-hours.", "Its runs, timed or not, include those on the perfect crystal, but not any shared ones behind its element's energy."]}}